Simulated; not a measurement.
{"formula": "MnInO3", "space_group": "P-1", "property": "relaxed structure and formation energy", "method": {"name": "r²SCAN+U (U = 1.7 eV on Mn)", "program": "dft", "known_error": "On oxides and halides with a U in our tests, it missed measured formation enthalpies by 0.03 eV per atom and volumes by 1% on average. Its competing phases and elements may have used any of our builds. Put on one zero, their energies agreed within 0.13 meV per atom in nine of ten, but about one magnetic run in fifty ended in another state."}, "notes": ["A learned potential took the relaxation's first steps, and DFT finished it. No distortion of lower symmetry was looked for, except any that an order of spins or orbitals brings, so the crystal may be unstable against one.", "The hull is built from a list of measured and predicted phases of these elements, in the same method. Most of those were relaxed by a learned potential and then loosely by DFT, which in a few left the potential's cell as it was.", "The energies of the metals with a U, and of O₂, F₂ and Cl₂, each have a shift that is fitted to measured formation enthalpies.", "A label such as O1 counts that element's sites, in the structure's order.", "The formation energy is relative to Mn's fitted energy, tetragonal In and O₂'s fitted energy.", "In our tests on oxides, the gap in r²SCAN with a U missed measured ones by 0.5 eV on average, and was about as often too wide as too narrow.", "r²SCAN+U can choose the wrong magnetic order, or give one to a crystal that really has none."], "caution": "Some of these results are doubtful; see the notes after them.", "structure": {"cell": {"a": 5.153, "b": 5.301, "c": 5.519, "alpha": 62.06, "beta": 89.14, "gamma": 63.72}, "sites": [["Mn", "2i", 0.1483, 0.2001, 0.4549], ["In", "2i", 0.3575, 0.7776, 0.0812], ["O", "2i", 0.0439, 0.012, 0.2672], ["O", "2i", 0.2443, 0.292, 0.7319], ["O", "2i", 0.4147, 0.3089, 0.2419]], "relaxed_in": "r²SCAN+U (U = 1.7 eV on Mn)", "before_relaxation": {"source": "a calculated one from the Alexandria database", "space_group": "P-1", "cell": {"a": 5.24, "b": 5.373, "c": 5.608, "alpha": 62.06, "beta": 89.22, "gamma": 63.42}, "sites": [["Mn", "2i", 0.1502, 0.1986, 0.4559], ["In", "2i", 0.3583, 0.7773, 0.0819], ["O", "2i", 0.0434, 0.0122, 0.2662], ["O", "2i", 0.2419, 0.2937, 0.7335], ["O", "2i", 0.4201, 0.306, 0.2453]]}}, "values": {"formation_energy_eV_per_atom": -1.923, "energy_above_hull_meV_per_atom": 55, "band_gap_eV": 1.71, "gap_is_direct": false, "least_direct_gap_eV": 1.85, "density_g_per_cm3": 6.24, "volume_Å3_per_atom": 11.59, "magnetic_order": "antiferromagnetic", "kind_of_order_is_decided_in_this_method": true, "net_moment_μB_per_formula_unit": 0.0, "dimensions_of_bonding": 3, "is_polar": false, "nearest_neighbours_Å": {"Mn–O": 1.9, "In–O": 2.08}, "neighbours": {"Mn": "6 O (4 at 1.90 to 1.98 and 2 at 2.25 to 2.38 Å) [MnO₆ octahedron, uneven bonds, angles 80 to 104°]", "In": "6 O at 2.08 to 2.30 Å [InO₆ octahedron, uneven bonds, angles 70 to 108°]", "O1": "2 Mn at 1.95 and 1.98 Å and 2 In at 2.14 and 2.30 Å", "O2": "2 Mn at 1.94 and 2.25 Å and 2 In at 2.11 and 2.28 Å", "O3": "2 Mn at 1.90 and 2.38 Å and 2 In at 2.08 and 2.24 Å"}, "shortest_distances_of_other_pairs_Å": {"Mn–In": 2.97, "Mn–Mn": 2.99, "In–In": 3.09}, "lowest_mixture_of_other_formulas": [{"formula": "In2O3", "space_group": "Ia-3", "share_of_atoms": 0.5, "formation_energy_eV_per_atom": -1.94, "structure_is_from": "the Materials Project"}, {"formula": "Mn2O3", "space_group": "Pbca", "share_of_atoms": 0.5, "formation_energy_eV_per_atom": -2.018, "structure_is_from": "the Materials Project"}], "energy_above_that_mixture_meV_per_atom": 55}, "notes_on_the_results": {"notes": ["Through its 6 O, Mn shares a face with 1 In, edges with 3 Mn, and corners with 9 In. Through its 6 O, In shares a face with 1 Mn, edges with 3 In, and corners with 9 Mn.", "Another structure of this formula, one from the Materials Project in space group P6_3cm, lies 55 meV per atom below the crystal. That structure has a formation energy of −1.978 eV per atom and 11.7 Å³ per atom, and is listed with 30 atoms in its primitive cell. On its own mesh of k-points, that structure's gap is 1.1 eV in r²SCAN+U (a full calculation may find another magnetic order, and a gap that differs by about 1 eV). The Materials Project or the COD lists a sample in that space group.", "Occupations of the d shells' natural orbitals, out of 1 for each spin, with U = 1.7 eV on Mn: Mn, majority 1.00 × 2, 0.99, 0.98, 0.46 and minority 0.25, 0.14, 0.08, 0.07, 0.06.", "The electrons with a U may settle in several states, and this is the lowest that a search found in this cell.", "The band gap is indirect, from Γ to the zone-boundary point k = (0.5, 0.5, 0.5). The least direct gap lies at the zone-boundary point k = (0.5, 0.5, 0.5). Here k is in the reciprocal axes of the conventional cell."]}, "run_times": {"relaxation_and_ground_state": ["The learned potential PET-OMat, first guess at the structure, which DFT may not use (10 atoms): 9 s on 4 vCPUs (Intel Xeon).", "r²SCAN+U single point, 8 runs (10 atoms, spin-polarised): from 8 s (48 k-points, light settings) to 13 s (80 k-points, light settings) on 4 vCPUs (AMD EPYC), summing to 81 s.", "r²SCAN+U single point, 16 runs (spin-polarised): from 5 s (20 atoms, 40 k-points, light settings) to 20 s (10 atoms, 7×7×7 k-mesh) on 16 vCPUs, summing to 2.2 min.", "r²SCAN+U search for the lowest filling of the orbitals, 2 runs (10 atoms, 3×3×3 k-mesh, spin-polarised, light settings): 10 to 16 s each on 4 vCPUs (AMD EPYC).", "r²SCAN+U relaxation, 2 runs (10 atoms, 80 k-points, spin-polarised): 10 s (6 steps) and 13 s (5 steps) on 16 vCPUs.", "r²SCAN+U single point with band energies, 3 runs (10 atoms, 7×7×7 k-mesh, spin-polarised): from 13 s (bands at 15 k-points) to 34 s (bands at 259 k-points) on 16 vCPUs, summing to 65 s.", "Together these used 67 vCPU-minutes."]}}